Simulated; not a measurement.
{"formula": "BaZnF4", "space_group": "Pnma", "property": "elastic stiffness", "method": {"name": "r²SCAN, from the stresses under strains of about 1% with the atoms relaxed, at 0 K", "program": "dft", "known_error": "In our tests of r²SCAN on semiconductors and insulators without moments, the bulk modulus was typically 6% from the measured one (167 crystals), and the shear modulus 4%, mostly too high (57)."}, "notes": ["The constants are the independent ones, in Voigt's notation, with x along a and y in the plane of a and b.", "The first three moduli are a polycrystal's, as Hill's means of Reuss's and Voigt's bounds, and they give the sound speeds and the Debye temperature. The hydrostatic bulk modulus is a single crystal's, in the limit of zero pressure. The minimum conductivity is Cahill's estimate of what vibrations alone would carry in the same solid fully disordered, at high temperature, and isn't the crystal's.", "An elastically stable crystal can still have unstable vibrations.", "The remaining notes are on the crystal's structure and ground state.", "The gap of a halide in r²SCAN is typically 25 to 35% too narrow, by our tests."], "caution": "The crystal's structure or ground state is in some doubt; see the notes after the results.", "values": {"bulk_modulus_GPa": 59.1, "shear_modulus_GPa": 27.1, "young_modulus_GPa": 70.4, "poisson_ratio": 0.3, "elastically_stable": true, "elastic_constants_GPa": {"C11": 87.2, "C12": 62.3, "C13": 33.5, "C22": 135, "C23": 41.7, "C33": 70.4, "C44": 28.7, "C55": 18.4, "C66": 44.3}, "density_g_per_cm3": 5.23, "hydrostatic_bulk_modulus_GPa": 55.0, "bulk_modulus_bounds_GPa": [55.0, 63.1], "shear_modulus_bounds_GPa": [25.5, 28.7], "universal_anisotropy_index": 0.77, "bulk_over_shear_modulus": 2.18, "young_moduli_along_x_y_z_GPa": [55.0, 85.5, 54.1], "linear_compressibilities_along_x_y_z_per_TPa": [6.69, 1.12, 10.4], "longitudinal_sound_speed_km_per_s": 4.27, "transverse_sound_speed_km_per_s": 2.28, "mean_sound_speed_km_per_s": 2.54, "debye_temperature_K": 309, "minimum_lattice_thermal_conductivity_W_per_m_K": 0.82}, "structure": {"cell": {"a": 5.763, "b": 4.24, "c": 14.493}, "sites": [["Ba", "4c", 0.2494, 0.25, 0.1029], ["Zn", "4c", 0.2823, 0.25, 0.8393], ["F", "4c", 0.0167, 0.25, 0.9267], ["F", "4c", 0.1054, 0.25, 0.7245], ["F", "4c", 0.2132, 0.25, 0.3306], ["F", "4c", 0.4928, 0.25, 0.9455]], "relaxed_in": "r²SCAN", "starting_structure": "a calculated one from the Materials Project"}, "ground_state": {"method": "r²SCAN", "program": "dft", "energy_above_hull_meV_per_atom": 8, "magnetic_order": "none"}, "notes_on_the_results": {"notes": ["The remaining notes are on the crystal's structure and ground state.", "The crystal's relaxation began in space group Pmn2_1 with 24 atoms in the primitive cell, and ended within 0.03 Å of the higher symmetry of space group Pnma.", "Another structure of this formula, a measured one (COD 2104455) in space group Cmc2_1, lies 6 meV per atom below the crystal."]}, "run_times": {"this_property": ["r²SCAN relaxation in a fixed cell for the elastic constants, 7 runs (24 atoms, 48 k-points): from 8 s (1 step) to 1.9 min (5 steps) on 16 vCPUs, summing to 4.8 min."]}}